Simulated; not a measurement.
{"material": "amorphous ZrO₂", "defect": "Cd in place of Zr", "method": "These results are calculated by density functional theory, in the hybrid HSE06 unless a key names another functional. The film is modelled by 6 periodic cells, with no surface, which were chosen from 12 for a low energy and a wide gap. First the learned potential PET-MAD-S 1.6 quenched them from the melt at about 70 K/ps, with springs to keep hot anions from pairing. r²SCAN then aged each by keeping whichever of over 100 local disturbances lowered it, and r²SCAN+rVV10 relaxed it to zero stress. Plain r²SCAN then relaxed its atoms once more. Each site is a random Zr atom of a cell. The film only relaxes about the defect, and isn't melted or annealed with it, so an impurity that was there during growth may be bonded otherwise. Our plane-wave PAW DFT code relaxed each charge at fixed volume and spin, first in r²SCAN (500 eV) from distorted starts and from the neighbouring charges' structures, and then in HSE06 (450 eV) from the best of those, at Γ. Spin–orbit coupling and zero-point motion are left out. Charged cells have Kumagai and Oba's correction, and vertical levels that of Gake et al., both in our own code, with the film's dielectric constants from perturbation theory in r²SCAN, at Γ in one to three of its cells.", "known_error": "In our tests, mostly on vacancies, H and main-group guests in oxides and nitrides, a site's thermodynamic level in HSE06 moved by 0.05 eV in VASP at the same structures (root mean square), by 0.2 in a cell four times as large, and by 0.2 with 60% more starts, which moved a mean of six sites by 0.1. Most hardly moved, and a few by 1 eV or more. Those starts moved HSE06's vertical levels by 0.4 eV, and formation energies in both HSE06 and r²SCAN by 0.2, apart from two sites in Si₃N₄. Where we compared them, HSE06's gaps of such cells lay from about 1.5 eV under measured ones (SiO₂ and AlN) to about 1 over (Nb₂O₅), so whether a level near an edge is in a real film's gap isn't settled.", "check_against_measurements": "In HSE06, eleven vertical levels in amorphous oxides were 0.9 eV from measured absorption, photoemission and detrapping energies (root mean square), which misses our bar of 0.6, though an absorption also has the attraction that these leave out. The error in a change was 1.2 eV, against 2.1 for predicting none. HSE06's thermodynamic levels in two silicate glasses failed against redox potentials in melts: under 80% of pairs were in order, and changes were worse than predicting none. A melt compensates each charge and these cells don't, and the errors follow the defect's charge, by about 1 eV for each unit.", "definitions": "A level is the Fermi level at which two relaxed charges are equal in energy, whatever barrier lies between them. A vertical level keeps the atoms of its first charge, and has no attraction between electron and hole. Each method's edges are its own highest filled and lowest empty levels of the same cell with nothing added. They can be tail states, and they and the film's own traps can lie on the miscoordinated atoms that a fast quench leaves. U is the level at which a charge gains an electron less that at which it loses one. It is given only at sites where every carrier is on or beside the defect, and the spin on the Cd changes in both steps with no bond between anions made or broken, so its mean needn't be the difference of the mean levels. A carrier counts as spread if under about half of it lies in a sphere of 15 atoms' volume. So small a cell can't hold a shallow, hydrogen-like state. A state with no unpaired electron is spin-restricted. Each method has its own state of each charge, which is the lowest that it found, except that one with a spread carrier has to be 0.7 eV lower to count, and one with a carrier trapped elsewhere 0.5 eV. Charges that weren't tried can be lower, as the film itself can trap further carriers. A bond is any contact within 0.45 Å of the covalent radii's sum that no third atom bridges at over 80°. Formation energies have the Fermi level at the method's own valence edge, and exchange atoms with hcp Cd and ω-Zr. They leave out what the glass itself gained, where undoing the defect shows a gain. If the Cd held all the change, its formal valence would be the charge plus 4. An atom's spin or share is that in its Voronoi cell.", "charges_tried": ["0", "−1", "−2"], "site": "3 of 6", "place_angstrom": [7.32, 11.15, 6.26], "bonds_of_the_Zr_that_was_there_in_r2scan": "O at 2.07, O at 2.08, O at 2.11, O at 2.12, O at 2.25, O at 2.25, O at 2.29 Å", "the_host_cells_atoms_by_number_of_bonds_in_r2scan": {"O": {"2": 2, "3": 44, "4": 26}, "Zr": {"5": 1, "6": 14, "7": 17, "8": 4}}, "structure_before_relaxing_made_from_the_r2scan_host": {"lattice_angstrom": [[10.934, -0.122, 0.162], [-0.114, 11.28, 0.072], [0.161, 0.07, 10.862]], "positions_angstrom": {"O1": [3.13, 9.31, 3.2], "O2": [2.6, 5.38, 9.8], "O3": [5.47, 4.79, 5.38], "O4": [10.8, 6.61, 10.31], "O5": [4.55, 7.03, 3.26], "O6": [2.62, 10.76, 8.12], "O7": [4.6, 0.75, 9.43], "O8": [3.43, 4.46, 2.07], "O9": [6.38, 7.21, 7.99], "O10": [10.29, 1.44, 11.53], "O11": [7.09, 6.42, 3.68], "O12": [6.81, 1.28, 4.74], "O13": [9.45, -0.11, 6.65], "O14": [0.7, 9.49, 3.93], "O15": [7.52, 9.7, 7.96], "O16": [8.4, 7.69, 9.93], "O17": [2.09, 2.19, 8.44], "O18": [2.09, 0.56, 2.9], "O19": [9.95, 2.79, 7.47], "O20": [8.09, 10.7, 4.19], "O21": [4.83, 9.09, 8.9], "O22": [7.8, 10.85, 10.19], "O23": [1.36, 7.56, 6.01], "O24": [4.35, 2.72, 0.36], "O25": [3.5, 4.63, 7.32], "O26": [9.49, 7.07, 3.08], "O27": [10.01, 9.75, 10.71], "O28": [7.24, 2.45, 10.12], "O29": [2.85, 8.97, 0.73], "O30": [9.56, 6.37, 6.43], "O31": [8.59, 5.69, 1.14], "O32": [11.3, 3.45, 9.98], "O33": [6.01, 9.33, 2.89], "O34": [0.92, 5.54, 1.14], "O35": [10.4, 11.09, 2.65], "O36": [4.42, 11.37, 4.52], "O37": [10.81, 5.21, 4.39], "O38": [1.76, 3.09, 3.58], "O39": [4.76, 0.81, 1.92], "O40": [8.69, 3.93, 5.16], "O41": [4.44, 7.04, 6.27], "O42": [0.84, 10.7, 6.16], "O43": [-0.87, 3.77, 2.12], "O44": [10.79, 1.36, 4.8], "O45": [3.03, 5.32, 4.55], "O46": [4.48, 3.01, 3.83], "O47": [6.97, 3.86, 3.37], "O48": [7.43, 1.69, 7.17], "O49": [7.08, 4.29, 7.31], "O50": [3.61, 6.7, 0.73], "O51": [1.58, 7.08, 3.39], "O52": [0.49, 8.33, 1.2], "O53": [8.52, -2.15, 1.88], "O54": [2.6, 1.38, 5.91], "O55": [9.32, 8.7, 5.12], "O56": [7.27, 0.68, 1.59], "O57": [3.28, 9.25, 5.98], "O58": [-0.09, 0.63, 8.6], "O59": [2.0, -0.06, 10.96], "O60": [5.85, 5.12, 1.22], "O61": [8.75, 4.98, 9.45], "O62": [4.89, 2.57, 6.55], "O63": [2.16, 8.43, 9.18], "O64": [5.61, 5.13, 9.49], "O65": [1.75, 2.48, 11.95], "O66": [5.15, 10.12, 0.27], "O67": [11.18, 5.35, 8.0], "O68": [6.61, 9.12, 5.47], "O69": [5.36, 10.92, 7.0], "O70": [6.27, 7.72, 11.27], "O71": [10.48, 8.63, 8.12], "O72": [1.26, 3.57, 6.27], "Zr73": [6.75, 3.14, 5.47], "Zr74": [9.7, 6.71, 8.46], "Zr75": [10.09, 10.6, 4.74], "Zr76": [8.11, 3.04, 8.47], "Zr77": [9.52, 7.8, 0.93], "Zr78": [0.22, 1.96, 2.57], "Zr79": [1.01, 1.56, 10.16], "Zr80": [1.61, 5.07, 3.0], "Zr81": [6.15, 0.06, 3.25], "Zr82": [8.96, -0.27, 1.03], "Zr83": [0.53, 1.47, 6.7], "Zr84": [10.26, 4.59, 0.39], "Zr85": [1.49, 9.95, 1.99], "Zr86": [1.77, 4.26, 8.33], "Zr87": [3.31, 3.48, 5.48], "Zr88": [4.24, 4.82, 10.97], "Zr89": [5.41, 5.53, 7.36], "Zr90": [6.99, 5.89, -0.26], "Zr91": [7.69, 8.39, 3.82], "Zr92": [8.64, 5.02, 3.35], "Zr93": [4.13, 0.97, 7.46], "Zr94": [3.44, 10.21, 9.93], "Zr95": [5.26, 5.06, 3.3], "Zr96": [5.36, 8.72, 6.94], "Zr97": [4.59, 8.38, 1.72], "Zr98": [3.38, 2.28, 2.22], "Zr99": [1.96, 7.23, 10.82], "Zr100": [10.34, 4.45, 6.24], "Zr101": [2.62, 10.86, 4.73], "Zr102": [10.79, 7.36, 4.73], "Zr103": [9.37, 10.25, 8.75], "Zr104": [3.12, 7.51, 4.69], "Zr105": [1.57, 9.12, 7.35], "Zr106": [6.62, 9.15, 9.83], "Zr107": [5.93, 1.19, 10.98], "Cd108": [7.32, 11.15, 6.26]}}, "gap_in_hse06_ev": 5.15, "gap_in_r2scan_ev": 3.99, "levels": [{"charges": "0/−1", "above_valence_edge_in_hse06_ev": 2.42, "below_conduction_edge_in_hse06_ev": 2.73, "above_valence_edge_in_r2scan_ev": 1.39, "notes_on_hse06": ["Here the spin changes on the atoms beside the Cd, and hardly on the Cd itself."]}, {"charges": "−1/−2", "above_valence_edge_in_hse06_ev": 1.48, "below_conduction_edge_in_hse06_ev": 3.67, "above_valence_edge_in_r2scan_ev": 0.79, "notes_on_hse06": ["Here the spin changes on the atoms beside the Cd, and hardly on the Cd itself."]}, {"charges": "0/−2", "above_valence_edge_in_hse06_ev": 1.95, "below_conduction_edge_in_hse06_ev": 3.2, "above_valence_edge_in_r2scan_ev": 1.09}], "vertical_levels": [{"from_charge": "−1", "to_charge": "−2", "above_valence_edge_in_hse06_ev": 3.17, "below_conduction_edge_in_hse06_ev": 1.98}, {"from_charge": "−2", "to_charge": "−1", "above_valence_edge_in_hse06_ev": 0.3, "below_conduction_edge_in_hse06_ev": 4.85}], "states_in_hse06": [{"charge": "0", "unpaired_electrons": 0, "carriers": "on or beside the defect", "lowest_of_the_charges_tried_at_fermi_levels": "below 1.95 eV", "formation_energy_in_r2scan_ev": 9.38, "bonds_of_the_added_Cd": "O at 2.15, O at 2.20, O at 2.26, O at 2.27, O at 2.41, O at 2.41 Å", "new_bonds_between_anions": ["O36–O69 at 1.44 Å"], "unpaired_electrons_tried_in_either_method": [0, 2], "starts": {"HSE06": 2, "r²SCAN": 16}, "largest_force_ev_per_angstrom": 0.026, "relaxed_positions_of_atoms_that_moved_over_0.15_angstrom": {"O12": [6.98, 1.32, 4.63], "O13": [9.65, -0.09, 6.62], "O15": [7.66, 9.62, 8.01], "O17": [2.27, 2.24, 8.55], "O20": [8.29, 10.63, 3.56], "O21": [4.98, 9.42, 8.67], "O35": [10.6, 11.03, 2.57], "O36": [4.61, 11.19, 5.0], "O39": [4.82, 0.81, 2.11], "O48": [7.28, 1.88, 7.19], "O53": [8.36, -2.36, 1.64], "O63": [2.33, 8.4, 9.16], "O69": [4.95, 11.05, 6.4], "O70": [6.16, 7.72, 11.14], "Zr81": [6.34, 0.05, 3.28], "Zr82": [8.96, -0.39, 1.2], "Zr83": [0.37, 1.43, 6.63], "Zr93": [3.88, 1.18, 7.61], "Zr96": [5.43, 8.72, 6.8], "Cd108": [7.35, 11.2, 6.41]}}, {"charge": "−1", "unpaired_electrons": 1, "carriers": "on or beside the defect", "formation_energy_in_r2scan_ev": 10.77, "correction_included_in_hse06_ev": 0.09, "bonds_of_the_added_Cd": "O at 2.16, O at 2.22, O at 2.26, O at 2.30, O at 2.32, O at 2.41 Å", "atoms_with_most_spin": [{"atom": "O69", "spin": 0.71, "from_the_added_atom_angstrom": 2.3, "bonds": "Zr at 2.12, Zr at 2.26, Cd at 2.30 Å"}, {"atom": "O36", "spin": 0.25, "from_the_added_atom_angstrom": 3.2, "bonds": "Zr at 1.92, Zr at 2.09 Å"}], "other_minima": [{"uncorrected_energy_over_this_in_hse06_ev": 0.31, "unpaired_electrons": 1}], "unpaired_electrons_tried_in_either_method": [1], "starts": {"HSE06": 3, "r²SCAN": 10}, "largest_force_ev_per_angstrom": 0.039, "relaxed_positions_of_atoms_that_moved_over_0.15_angstrom": {"O12": [7.04, 1.35, 4.6], "O13": [9.64, -0.12, 6.62], "O15": [7.61, 9.6, 8.04], "O17": [2.28, 2.24, 8.59], "O20": [8.27, 10.61, 3.57], "O21": [4.94, 9.22, 8.81], "O35": [10.58, 11.05, 2.58], "O36": [4.59, 11.31, 4.75], "O48": [7.34, 1.89, 7.17], "O53": [8.33, -2.35, 1.63], "O69": [5.1, 10.94, 6.92], "Zr82": [8.93, -0.37, 1.21], "Zr83": [0.38, 1.42, 6.6], "Zr93": [3.92, 1.16, 7.61]}}, {"charge": "−2", "unpaired_electrons": 0, "lowest_of_the_charges_tried_at_fermi_levels": "above 1.95 eV", "formation_energy_in_r2scan_ev": 11.56, "correction_included_in_hse06_ev": 0.33, "bonds_of_the_added_Cd": "O at 2.17, O at 2.21, O at 2.22, O at 2.26, O at 2.39, O at 2.43 Å", "unpaired_electrons_tried_in_either_method": [0], "starts": {"HSE06": 2, "r²SCAN": 8}, "largest_force_ev_per_angstrom": 0.026, "relaxed_positions_of_atoms_that_moved_over_0.15_angstrom": {"O12": [7.01, 1.35, 4.59], "O15": [7.56, 9.55, 8.07], "O20": [8.25, 10.62, 3.6], "O35": [10.55, 11.04, 2.58], "O48": [7.38, 1.89, 7.16], "O53": [8.32, -2.34, 1.63], "O69": [5.23, 10.85, 7.06], "Zr82": [8.92, -0.35, 1.2], "Zr96": [5.52, 8.74, 6.94]}}]}